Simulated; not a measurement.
{"property": "migration barrier, by several methods", "host": "AlN", "host_structure": "wurtzite", "defect": "interstitial Ge", "charge": 0, "unpaired_electrons": 0, "definition": "The highest point of the lowest path that was found on which the guest can travel without end in at least one direction, counted from the defect's lowest form (a form is a relaxed local minimum), at a fixed charge and spin. As for diffusion in equilibrium, the path needn't pass through that form, though a guest that starts there has to get out of it first. The guest may take a host atom's site while that atom stays beside it (within 3.3 Å for the lowest form, unless the path has a lower one, and about 4.7 Å on the way, or 0.3 Å more in the larger cell). It leaves out the energy to form the defect, and any trapping at others. That path is r²SCAN's, for travel within the (0 0 1) plane. A rough first look in r²SCAN tried the charges +4, +2 and 0. This one was taken as the lowest of those over part of the gap. It needn't be the stable one at a given Fermi level.", "in_every_method": "The structures are r²SCAN's, in fixed supercells on the host's r²SCAN lattice, and the other methods' values are at those. A method shares the doubts of those that it builds on. There is no zero-point, thermal or spin–orbit term, and the two functionals have no added dispersion term. The values are for supercells with no spin polarisation, and a state with opposite moments on two parts of the defect can be lower.", "check_against_measurements": "Only the two functionals were set against measurements of anything like this defect. The search can miss a lower form or path, which no later method would mend, and a measured barrier can include trapping or be along a harder direction.", "methods": [{"method": "r²SCAN", "program": "dft", "how": "Plane-wave PAW DFT, on the host's r²SCAN lattice, with the supercell fixed and all atoms free. Forms were relaxed from many starts and joined by climbing-image elastic bands, in r²SCAN at 420 eV, in 96 sites with one mean-value k-point. The search then went on from its low forms and hops in 300 sites with the Γ point. In all it took 151 relaxations and 140 bands in r²SCAN. r²SCAN's barrier is from single points on the deciding structures, at 520 eV with one mean-value k-point. Those runs were made earlier, and aren't among the times below.", "known_error": "It missed 10 loosely measured barriers of interstitials, most in nitrides, by 0.43 eV on average (at worst 1.15 too low).", "barrier_eV": 1.1}, {"method": "HSE06", "program": "dft", "how": "r²SCAN's value, plus the change from r²SCAN to HSE06 in self-consistent single points, in 96 sites at 520 eV with one mean-value k-point.", "known_error": "With its own structures it did about as well as r²SCAN on those.", "doubts": ["Some of these results are doubtful; see the notes after them."], "barrier_eV": 1.13, "notes_on_the_results": {"doubts": ["r²SCAN's value in the smaller cell, where this and the later corrections are taken, differs from the larger cell's by 0.27 eV."]}}, {"method": "RPA+ on r²SCAN's orbitals", "program": "dft", "how": "r²SCAN's value, plus the change from r²SCAN to exact exchange with random-phase correlation and a local short-range correction, evaluated once on r²SCAN's orbitals. That is for the whole cell of 96 sites at 500 eV, without the cores' correlation, at the one k-point (½, ½, 0).", "known_error": "It wasn't checked on this sort of defect, and was no nearer than r²SCAN to other guests' measured barriers. Another k-point moved its change by up to 0.24 eV in a test with a small gap, and by 0.03 or less in four others.", "barrier_eV": 1.14, "each_run_with_its_scf": ["8.8 minutes on 32 vCPUs, with 16 GiB", "7.9 minutes on 32 vCPUs, with 16 GiB"]}, {"method": "RPA+ on HSE06's orbitals", "program": "dft", "how": "HSE06's value, plus the change from HSE06 to exact exchange with random-phase correlation and a local short-range correction, evaluated once on HSE06's orbitals. That is for the whole cell of 96 sites at 500 eV, without the cores' correlation, at the one k-point (½, ½, 0).", "known_error": "It wasn't checked on this sort of defect, and was no nearer than r²SCAN to other guests' measured barriers. Other k-points moved its change by up to 0.05 eV in five hops in Si and Ge.", "barrier_eV": 1.14, "each_run_with_its_scf": ["9.8 minutes on 32 vCPUs, with 22 GiB", "10.8 minutes on 32 vCPUs, with 22 GiB"]}, {"method": "CCSD(T) embedded in RPA+", "program": "dft", "how": "The value in RPA+ on HSE06's orbitals, plus the change when coupled cluster with singles, doubles and perturbative triples replaces it for 62 electrons on and around 1 Ge, 6 N and 6 Al, in the same cell and at the same k-point. It keeps about 8 to 11 virtual natural orbitals for each occupied one, with an MP2 correction for more. The rest of the crystal stays in RPA+.", "known_error": "It wasn't checked on this sort of defect, and was no nearer than r²SCAN to other guests' measured barriers. A larger region or more virtual orbitals moved it by up to 0.03 eV in five simple closed-shell hops.", "barrier_eV": 1.08, "each_run_with_its_scf_and_rpa": ["35.2 minutes on 32 vCPUs, with 40 GiB", "34.7 minutes on 32 vCPUs, with 40 GiB"]}], "warnings_in_those_runs": {"correlation_precision": "With these settings, the correlated method runs partly below double precision."}, "structures": {"about": "r²SCAN's places in the smaller cell, in Å, of the atoms near the change, at the minimum and then at the saddle, where like atoms are paired by nearness. The saddle needn't lie beside the minimum, so the arrows needn't show a single hop, and an atom's periodic image may be nearer to the guest than the place that is shown. A star marks CCSD(T)'s region.", "unit_cell_ang": [[3.107, 0.0, 0.0], [-1.553, 2.69, 0.0], [0.0, 0.0, 4.978]], "supercell_ang": [[0.0, 0.0, 9.957], [0.0, 10.762, 0.0], [-9.32, 5.381, 0.0]], "atoms": ["Ge* 0.00 0.00 0.00 → 1.11 -1.15 0.23", "N* -0.87 -0.50 1.48 → -0.69 -0.47 0.36", "Al* -0.35 -0.20 -2.24 → -0.33 -0.23 -1.53", "Al* -2.13 0.78 1.33 → -1.90 0.70 1.08", "Al* -0.39 -2.24 1.33 → -0.67 -2.18 1.23", "N* -1.95 0.79 -2.21 → -1.87 0.74 -2.05", "N* -0.29 -2.08 -2.21 → -0.39 -2.01 -2.15", "Al* -0.35 -0.20 3.30 → -0.27 -0.16 3.54", "N* 1.35 0.78 -2.18 → 1.24 0.77 -2.05", "N* 1.22 -2.80 0.50 → 0.79 -3.05 0.35", "N* -0.30 -0.17 -4.40 → -0.28 -0.16 -4.53", "Al* 1.65 0.95 1.19 → 1.68 0.86 1.25", "Al* 2.82 -1.92 1.07 → 3.13 -1.66 1.26", "N 2.99 -0.14 0.48 → 3.22 0.07 0.48", "Al 1.23 -2.84 -1.44 → 1.19 -2.86 -1.53", "N -1.99 0.84 3.23 → -1.83 0.74 2.97", "N -0.27 -2.15 3.23 → -0.34 -1.99 3.04", "Al 2.84 -0.13 -1.44 → 2.79 -0.18 -1.42", "Al -1.93 0.79 -4.10 → -1.84 0.74 -3.93", "Al -0.28 -2.07 -4.10 → -0.31 -1.97 -3.99", "Al 1.34 0.77 -4.05 → 1.27 0.75 -3.92", "N -3.49 -0.13 0.47 → -3.48 -0.12 0.49", "N -1.86 -2.96 0.47 → -2.09 -3.00 0.48", "Al -3.33 -1.92 1.07 → -3.47 -1.89 1.07", "N 1.32 0.76 3.04 → 1.33 0.77 3.06", "N 2.81 -1.94 -1.98 → 2.84 -2.00 -2.05", "N 1.37 2.66 0.48 → 1.30 2.50 0.50", "Al -1.81 -2.87 -1.44 → -1.88 -2.88 -1.43", "Al -3.39 -0.13 -1.44 → -3.40 -0.16 -1.41", "N -1.82 2.46 0.50 → -1.82 2.47 0.48", "Al -1.84 2.49 -1.44 → -1.83 2.50 -1.43", "Al 1.30 2.52 -1.44 → 1.26 2.52 -1.42", "N -3.39 -1.95 2.97 → -3.40 -1.93 2.97"]}, "run_times": ["r²SCAN single point, in the DFT code, 2 runs (97 atoms): 7 to 9 s each on 16 vCPUs (AMD EPYC).", "HSE06 single point, in the DFT code, 2 runs (97 atoms): 29 to 48 s each on 16 vCPUs (AMD EPYC).", "RPA+ single point on r²SCAN's orbitals, in the DFT code, 2 runs (97 atoms): 474 to 526 s each on 32 vCPUs (AMD EPYC).", "RPA+ single point on HSE06's orbitals, in the DFT code, 2 runs (97 atoms): 591 to 649 s each on 32 vCPUs (AMD EPYC).", "CCSD(T) within RPA+ single point on HSE06's orbitals, in the DFT code, 2 runs (97 atoms): 2,082 to 2,112 s each on 32 vCPUs (AMD EPYC)."]}